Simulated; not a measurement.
{"formula": "CaPd4Sb2", "space_group": "P4_2/mnm", "property": "relaxed structure and formation energy", "method": {"name": "r²SCAN", "program": "dft", "known_error": "On compounds other than oxides and halides in our tests, it missed measured formation enthalpies by 0.06 eV per atom and volumes by 1.6% on average. Its competing phases and elements may have used any of our builds. Put on one zero, their energies agreed within 0.13 meV per atom in nine of ten, but about one magnetic run in fifty ended in another state."}, "notes": ["A learned potential took the relaxation's first steps, and DFT finished it. No distortion of lower symmetry was looked for, except any that an order of spins or orbitals brings, so the crystal may be unstable against one.", "The values with spin–orbit coupling rest on a further run, with no atom moved. All the others leave it out.", "The hull is built from a list of measured and predicted phases of these elements, in the same method. Most of those were relaxed by a learned potential and then loosely by DFT, which in a few left the potential's cell as it was.", "In our tests the cohesive energies of 22 transition metals missed by 0.4 eV per atom on average, and a compound carries its elements' errors in proportion.", "The states at the Fermi level are averaged over about 0.1 eV.", "The formation energy is relative to fcc Ca, fcc Pd (ferromagnetic in r²SCAN, unlike the real metal; the moments lower that metal by about 10 meV per Pd atom) and rhombohedral Sb.", "Our list of phases has no other structure of this formula, so none was compared."], "structure": {"cell": {"a": 8.085, "c": 4.183}, "sites": [["Ca", "2a", 0, 0, 0], ["Pd", "8i", 0.1556, 0.5871, 0], ["Sb", "4f", 0.2795, 0.2795, 0]], "relaxed_in": "r²SCAN", "before_relaxation": {"source": "a calculated one from the Alexandria database", "space_group": "P4_2/mnm", "cell": {"a": 8.128, "c": 4.222}, "sites": [["Ca", "2a", 0, 0, 0], ["Pd", "8i", 0.1569, 0.5868, 0], ["Sb", "4f", 0.279, 0.279, 0]]}}, "values": {"formation_energy_eV_per_atom": -0.663, "energy_above_hull_meV_per_atom": 27, "cohesive_energy_eV_per_atom": 4.03, "band_gap_eV": 0.0, "states_at_fermi_level_per_eV_per_atom": 0.5, "unenhanced_sommerfeld_coefficient_mJ_per_K2_per_mol_of_atoms": 1.19, "density_g_per_cm3": 8.61, "volume_Å3_per_atom": 19.53, "magnetic_order": "none", "formation_energy_with_spin_orbit_eV_per_atom": -0.657, "band_gap_with_spin_orbit_eV": 0.0, "states_at_fermi_level_with_spin_orbit_per_eV_per_atom": 0.51, "dimensions_of_bonding": 3, "is_polar": false, "nearest_neighbours_Å": {"Pd–Sb": 2.66, "Ca–Sb": 3.2}, "neighbours": {"Ca": "6 Sb (2 at 3.20 and 4 at 3.28 Å) and 12 Pd (8 at 3.55 and 4 at 3.57 Å)", "Pd": "3 Sb (2 at 2.66 and 1 at 2.68 Å), 6 Pd (1 at 2.88, 4 at 2.92 and 1 at 2.94 Å) and 3 Ca (2 at 3.55 and 1 at 3.57 Å)", "Sb": "6 Pd (4 at 2.66 and 2 at 2.68 Å) and 3 Ca (1 at 3.20 and 2 at 3.28 Å)"}, "lowest_mixture_of_other_formulas": [{"formula": "CaPd3Sb2", "space_group": "C2/m", "share_of_atoms": 0.555, "formation_energy_eV_per_atom": -0.744, "structure_is_from": "Alexandria"}, {"formula": "Ca2Pd9Sb3", "space_group": "Cmcm", "share_of_atoms": 0.353, "formation_energy_eV_per_atom": -0.666, "structure_is_by_analogy": true}, {"formula": "Pd8Sb3", "space_group": "R-3c", "share_of_atoms": 0.092, "formation_energy_eV_per_atom": -0.45, "structure_is_from": "the Materials Project"}], "energy_above_that_mixture_meV_per_atom": 27}, "notes_on_the_results": {"notes": ["The relaxed crystal is itself among the listed phases, one from Alexandria.", "No lower state came from starting with parallel spins."]}, "run_times": {"relaxation_and_ground_state": ["The learned potential PET-MAD, first guess at the structure, which DFT may not use (14 atoms): 17 s on 4 vCPUs (AMD EPYC).", "r²SCAN single point, 5 runs (14 atoms): from 14 s (108 k-points, light settings) to 29 s (350 k-points) on 4 vCPUs (AMD EPYC), summing to 1.7 min.", "r²SCAN relaxation, 2 runs (14 atoms): 14 s (160 k-points, 6 steps) and 15 s (350 k-points, 3 steps) on 16 vCPUs (AMD EPYC).", "r²SCAN single point with band energies (14 atoms, 160 k-points, bands at 103 k-points): 10 s on 16 vCPUs (AMD EPYC).", "r²SCAN single point with density of states (14 atoms, 64 k-points, 512-point k-mesh for the density of states): 29 s on 4 vCPUs (AMD EPYC).", "r²SCAN+SOC single point with density of states (14 atoms, 64 k-points, 512-point k-mesh for the density of states): 24 s on 16 vCPUs (AMD EPYC).", "Together these used 27 vCPU-minutes."]}}